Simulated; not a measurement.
{"formula": "YIr2Sn2", "space_group": "P4/nmm", "property": "orbital make-up of the electronic states", "method": {"name": "r²SCAN, with Löwdin's projections of the states", "program": "our DFT code", "known_error": "In our tests on 61 crystals, our DFT code and VASP agreed within 0.05 eV on a centre and 1 point on a share nine times in ten, but another choice of orbitals often changes a share by 10 to 60% of itself, and typically moves a centre by 0.1 eV, or by 0.3 for an early metal's d and 0.7 for a metal's p."}, "notes": ["Our DFT code projects the states on free atoms' orbitals, made orthogonal by Löwdin's method, and our own script averages over energy, so counts and shares are approximate.", "A shell's centre is the mean energy of the middle 80% of its filled states, over all its element's atoms, and its marks are the means around their 10% and 90% points. Its count includes its share of the bonds, so a formally empty shell has one too.", "Energies are from the Fermi level, and states are counted down to −12 eV, or −17 for Y 4d, Sn 5s and Sn 5p. A shell may have gaps between its marks, so its centre is a mean and needn't be a level. Weight in a distant band can pull a mark far out, and the centre too.", "Densities of states are of both spins, and are converged to about 5%, except beside narrow peaks and in dips. Those at the Fermi level are averaged over about 0.1 eV, so beside a steep edge they take in its tail.", "The rest of the states lies in shells that aren't named, such as most elements' outer s, or in no orbital, as between the atoms. Most metals' empty p shells aren't projected on, so their neighbours' counts and shares take in part of that weight.", "The d shell of Y is wide enough to take in part of the neighbours' states, so its weight in the filled states and at the Fermi level can be too high.", "These states are calculated without spin–orbit coupling, which would split Ir 5d and Sn 5p."], "values": {"filled_shells": {"Y 4d": {"electrons_per_atom": 1.9, "centre_eV": -2.46, "lower_mark_eV": -6.9, "upper_mark_eV": -0.3}, "Ir 5d": {"electrons_per_atom": 8.2, "centre_eV": -2.67, "lower_mark_eV": -4.7, "upper_mark_eV": -1.2}, "Sn 5s": {"electrons_per_atom": 1.3, "centre_eV": -8.32, "lower_mark_eV": -10.3, "upper_mark_eV": -3.5}, "Sn 5p": {"electrons_per_atom": 2.7, "centre_eV": -3.77, "lower_mark_eV": -6.7, "upper_mark_eV": -0.8}}, "states_at_the_fermi_level_per_eV_per_atom": 0.51, "mean_states_per_eV_per_atom_in_ranges_from_the_fermi_level": {"−1.5 to 0 eV": 0.58, "−0.3 to 0 eV": 0.6, "0 to 0.3 eV": 0.4, "0 to 1.5 eV": 0.46}, "shares_at_the_fermi_level_percent": {"Ir 5d": 35, "Y 4d": 28, "Sn 5p": 27, "Sn 5s": 2, "the rest": 7}, "states_at_the_fermi_level_per_eV_per_atom_of_its_element": {"Y 4d": 0.72, "Ir 5d": 0.45, "Sn 5s": 0.027, "Sn 5p": 0.35}}, "structure": {"origin_choice": 2, "cell": {"a": 4.367, "c": 10.993}, "sites": [["Y", "2c", 0.25, 0.25, 0.2424], ["Ir", "2a", 0.75, 0.25, 0], ["Ir", "2c", 0.25, 0.25, 0.6364], ["Sn", "2b", 0.75, 0.25, 0.5], ["Sn", "2c", 0.25, 0.25, 0.8682]], "relaxed_in": "r²SCAN", "starting_structure": "a calculated one from the Alexandria database"}, "ground_state": {"method": "r²SCAN", "program": "our DFT code", "energy_above_hull_meV_per_atom": 84, "magnetic_order": "none"}, "notes_on_the_results": {"notes": ["Within 1.5 eV of the Fermi level the density of states, per eV and atom and averaged over about 0.1 eV, is highest (0.79) at the lower end of that range. Within 1.5 eV of the Fermi level it is lowest (0.34) at +0.30 eV."]}, "run_times": {"this_property": ["Our DFT code, r²SCAN single point with density of states (10 atoms, 256 k-points, 1,350-point k-mesh for the density of states): 22 s on 16 vCPUs (Intel Xeon)."]}}